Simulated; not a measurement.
{"formula": "ScTaO4", "space_group": "P2/c", "property": "point defect", "of": {"defect": "Ti on Ta's site"}, "method": {"name": "r²SCAN supercell at one k-point, searched from several starting structures in PBEsol, relaxed in VASP, given its energies by single points in our DFT code, corrected for its size, and set against HSE06's band edges, with VASP's changes of energy in a larger supercell of 240 atoms", "program": "VASP 6.6.1 for the supercells' structures, with our DFT code for their energies, our DFT code for the band edges and the permittivity, and pydefect 0.10.1 for the correction", "known_error": "Twenty-four acceptors' levels were 0.26 eV from measured ones on average, and mostly too deep, and localised holes were up to 0.8 eV too deep; formation energies were 0.5 eV off for Schottky and Frenkel pairs, nearly all in halides, and a like calculation of neutral oxygen vacancies was 0.8 eV off; those tests had no larger supercell, with which 21 acceptors' error fell from 0.22 to 0.16 eV. All those tests but the oxygen vacancies' had VASP's energies for the supercells, and not our DFT code's. The cells weren't relaxed again in our DFT code, which would usually change the energies only slightly. A capture's relaxation and emission peak are more sensitive to that."}, "notes": ["Charges from +3 to −2 were calculated, in a supercell of 96 atoms whose images lie 11.2 Å apart. There, at one mean-value k-point, away from Γ, VASP relaxed 37 defect structures with PBEsol, and then, with r²SCAN, the best at each charge that the defect held. A relaxation stops, often at its first step in the second functional, once it is predicted to gain under 4 meV more in the first or 8 meV in the second, and that gain is counted. One that runs out of steps may have up to 50 meV left. The size correction (after Kumagai and Oba) uses a static permittivity of 19 to 28 by axis.", "Where Ti has a partly filled d or f shell, its levels are less sure, since r²SCAN misplaces such a shell.", "The remaining notes are on the crystal's structure and ground state.", "In a wide-gap oxide of Ti, V, Nb, Ta, Mo or W, the gap in r²SCAN is typically 0 to 15% below the measured edge of absorption, by our tests."], "caution": "Some of these results are doubtful; see the notes after them.", "structure": {"cell": {"a": 4.806, "b": 5.69, "c": 5.111, "beta": 91.41}, "sites": [["Sc", "2e", 0, 0.177, 0.25], ["Ta", "2f", 0.5, 0.6777, 0.25], ["O", "4g", 0.2358, 0.1159, 0.5944], ["O", "4g", 0.2824, 0.3932, 0.0646]], "relaxed_in": "r²SCAN", "starting_structure": "a calculated one from the Materials Project"}, "values": {"host_band_gap_eV": 5.8, "stable_charges": [3, 1, 0, -1, -2], "further_charges_may_be_stable": true, "transition_levels": [{"charges": "+3/+1", "above_valence_band_eV": 0.74, "below_conduction_band_eV": 5.06}, {"charges": "+1/0", "above_valence_band_eV": null, "below_conduction_band_eV": null}, {"charges": "0/-1", "above_valence_band_eV": 1.12, "below_conduction_band_eV": 4.68, "kind": "hole localised at the defect"}, {"charges": "-1/-2", "above_valence_band_eV": 5.14, "below_conduction_band_eV": 0.66}], "formation_energy_with_fermi_level_at_valence_band_top_eV": {"+3": -0.76, "+2": 0.02, "+1": 0.73, "0": 1.73, "-1": 2.85, "-2": 8.0}, "formation_energy_with_fermi_level_in_mid_gap_eV": -0.05, "growth_for_these_energies": {"favours_the_defect": "most", "chemical_potentials_from_elements_at_0_K_eV": {"Ti": -7.78, "Ta": -8.47}, "in_equilibrium_with": ["O₂ gas at 1000 K and 1 bar", "solid TiO₂ from the Materials Project", "solid Sc₂TiO₅ from the Materials Project"]}, "unpaired_electrons": {"+3": 0, "+1": 0, "0": 1, "-1": 0, "-2": 1}, "capture_of_a_carrier": {"charge_before": 0, "captures": "electron", "zero_phonon_line_eV": 4.68, "relaxation_energy_eV": 1.24, "mean_phonon_energy_meV": 56, "huang_rhys_factor": 22.1, "classical_barrier_to_nonradiative_capture_eV": 2.38, "emission_peak_if_radiative_eV": 3.44, "emission_width_at_300_K_eV": 0.7}}, "ground_state": {"method": "r²SCAN", "program": "our DFT code", "energy_above_hull_meV_per_atom": 0, "magnetic_order": "none"}, "notes_on_the_results": {"notes": ["Aligned by the mean electrostatic potential, HSE06's valence-band top lies 0.70 eV below r²SCAN's, and its conduction-band bottom 0.45 eV above r²SCAN's, whose gap is 4.65 eV with the supercell's settings. These values leave out spin–orbit coupling, which hardly changes the ground state's gap. Unless it is said below, a deep level stays put while those edges move, so its depth changes by that edge's shift.", "The formation energies and levels are from single points in our DFT code with r²SCAN, at the same k-point, on the structures that VASP relaxed: the perfect cell's and the defect's at charges of +3, +2, +1, 0, −1 and −2, and also as the trapped hole distorts it. The elements' energies are our DFT code's too, as the chemical potentials are. The structures, the spins, the orbitals that decide which states count, the changes in the larger supercell and the relaxation that follows a capture are VASP's. So are r²SCAN's own gap and band edges above, and the energy by which the perfect crystal traps a carrier, which therefore compares only roughly with the energies here.", "With r²SCAN, VASP also relaxed the states that are stable or nearly so in a larger supercell, of 240 atoms whose images lie 15.4 Å apart, and corrected them likewise. That changed their energies by +0.06 eV at +3, −0.04 eV at +2, −0.03 eV at +1, −0.02 eV at 0, 0.00 eV at 0 with the hole trapped, 0.00 eV at −1 and +0.03 eV at −2. The results include those changes, while the structures, the relaxation that follows a capture and any other state's energy are the first cell's. Counting from the valence-band top, the first cell alone gave (+3/+1) at 0.79 eV; (+1/0) unsettled at 0.97 eV; (0/−1) at 1.13 eV; (−1/−2) at 5.11 eV.", "The level (+3/+1) takes more than one electron at once, but there the charge +2 lies 0.03 eV higher, so near that a negative U isn't shown. The level (+1/0) isn't settled, since if the localised hole comes out too deep, it comes out too near the valence band. The crossing (+1/−1) doesn't depend on that, and lies 1.06 eV above the valence-band top. At the level (0/−1) the hole is localised on a single O (one with 2 Sc and 1 Ti neighbours). Its energy is taken from the orbital that it empties, in the distorted cell with that orbital filled, since r²SCAN would spread it out, and moves with the valence-band top from r²SCAN to HSE06.", "At a charge of −1, it has 6 O at 1.85 to 2.17 Å, where Ta had 6 O at 1.89 to 2.14 Å. At a charge of −2, with one unpaired electron and 82% of the atoms' spin on one Ti, it has 6 O at 1.90 to 2.17 Å, where Ta had 6 O at 1.89 to 2.14 Å. At a charge of +1, it has 6 O at 1.78 to 2.28 Å, where Ta had 6 O at 1.89 to 2.14 Å, and lies 0.4 Å off the site, and one O atom has moved 1.1 Å off its site. At a charge of +3, it has 5 O at 1.82 to 2.09 Å, where Ta had 6 O at 1.89 to 2.14 Å (of which 1 O is now 2.25 Å away), and lies 0.5 Å off the site, and one O atom has moved 1.7 Å off its site. At a charge of 0 the defect has the localised hole. 75% of its orbital is on one O. The O's bond to Ti, of 1.85 Å, lengthens by 0.24 Å, and its 2 bonds to Sc, of 2.08 to 2.14 Å, lengthen by 0.09 Å.", "At a charge of 0 the defect can capture an electron from the conduction-band bottom, which frees 4.68 eV. The atoms then move, by 2.4 amu^½ Å in mass-weighted distance, and give 1.24 eV to phonons, so the emission peaks at 3.44 eV. Of that relaxation, 0.32 eV is the correction for the cell's size, mostly for the ions' polarisation beyond it. The motion and its forces are only those within the cell. By the forces that set off that motion, the phonons' mean energy is 56 meV, and so the Huang–Rhys factor is 22. That makes the band 0.62 eV wide at half its height in the cold, and 0.70 eV at 300 K. The two states' parabolas cross 2.4 eV up, which is the classical barrier to capture without light. Any error in HSE06's gap passes into these energies. Stiff modes rule the phonons' mean energy, so the Huang–Rhys factor is a lower bound. The electron is taken from its band's edge, though by this method it first traps itself in this crystal, by 0.41 eV, which would lower the zero-phonon line by as much. In our tests in GaN, this method's emission peaks were 0.15 to 0.9 eV too low.", "By this method a hole also traps itself in the perfect crystal, by 0.59 eV, so no more than the rest of its depth binds it to the defect.", "These numbers aren't settled, and are only for information. Counted from the valence-band top, the runs put the level (+1/0) at 1.00 eV.", "O₂ is taken as no richer than at 1000 K and 1 bar, and all else is at 0 K. With the Fermi level less than 0.25 eV above the valence-band top, or less than 2.95 eV below the conduction-band bottom, its energy is below zero, so it would form until it had pushed the Fermi level back.", "By this method, the last hole at a charge of +3 is bound hardly more deeply, if at all, than one that traps itself in the perfect crystal, which gains 0.59 eV with its self-interaction avoided. So it may belong or pass to the host, and that charge may not be stable. The charge 0 is stable by only 0.06 eV, which is within this method's error, so it may not be stable at all. This Ti has no valence electron left to give once the defect's charge is −1, so at +1 and +3 the further holes are on the host's atoms, some of which may have formed a new bond. Only the nearest neighbours are listed, so longer bonds may be left out. In such a compound of Ta, HSE06's gap may be too wide as well as too narrow, and the levels' depths err with it. The edges' error also passes into the formation energies of charged states, and of those with a shallow or localised carrier.", "The remaining notes are on the crystal's structure and ground state.", "Learned potentials relaxed some other structures of this formula and put them higher, and DFT didn't calculate them, so one may still be lower."]}, "run_times": {"this_property": ["Our DFT code, r²SCAN single point, 9 runs: from 14 s (12 atoms, 72 k-points) to 4.0 min (96 atoms, 1 k-point, spin-polarised, charged cell) on 4 vCPUs, summing to 18 min.", "Our DFT code, HSE06 single point with band energies (12 atoms, 40 k-points, bands at 13 k-points): 68 s on 16 vCPUs (AMD EPYC).", "Our DFT code, r²SCAN single point with band energies, 2 runs (12 atoms, 144 k-points): 10 s (bands at 4 k-points) and 27 s (bands at 18 k-points) on 4 vCPUs.", "Our DFT code, r²SCAN DFPT Γ-point phonons, permittivity and Born charges with their ground state (12 atoms, 72 k-points, further k-points of its own for the field's response): 18 s on 16 vCPUs (AMD EPYC).", "pydefect, finite-size charge corrections, 53 runs: 2 to 6 s each on 4 vCPUs, summing to 2.1 min.", "Its runs, timed or not, include those on the perfect crystal, and any on an element, but not those behind its hull of competing phases."]}}